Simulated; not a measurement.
{"formula": "La3RuI3", "space_group": "P2_1/m", "property": "band gap", "method": {"name": "HSE06, without phonons or spin–orbit coupling, but for the values that name the coupling", "program": "dft"}, "notes": ["HSE06's band edges were sought on its k-mesh, at points where the ground state's bands lie at or near their edges, and where its own levels pointed to a narrower gap. So a place that symmetry doesn't fix is usually taken from those bands, and is only rough.", "The change that spin–orbit coupling makes to the gap is from HSE06 made self-consistent with it.", "Coordinates of k are in the reciprocal axes of the conventional cell."], "caution": "Some of these results are doubtful; see the notes after them.", "values": {"band_gap_eV": 0.13, "gap_type": "indirect", "valence_top_at": "near k = (0, 0.24, 0.02)", "conduction_bottom_at": "near k = (0.26, 0.25, −0.49)", "least_direct_gap_eV": 0.17, "least_direct_gap_at": "near k = (0, 0.24, 0.02)", "band_gap_with_spin_orbit_eV": 0.12, "least_direct_gap_with_spin_orbit_eV": 0.16}, "structure": {"cell": {"a": 9.445, "b": 4.363, "c": 12.378, "beta": 93.4}, "sites": [["La", "2e", 0.0977, 0.25, 0.396], ["La", "2e", 0.1185, 0.25, 0.8334], ["La", "2e", 0.6792, 0.25, 0.3762], ["Ru", "2e", 0.1164, 0.25, 0.6336], ["I", "2e", 0.1376, 0.25, 0.12], ["I", "2e", 0.6091, 0.25, 0.6385], ["I", "2e", 0.6257, 0.25, 0.114]], "relaxed_in": "r²SCAN+rVV10", "starting_structure": "a measured one from the Crystallography Open Database"}, "ground_state": {"method": "r²SCAN+rVV10", "program": "dft", "energy_above_hull_meV_per_atom": 0, "band_gap_eV": 0.0, "band_gap_with_spin_orbit_eV": 0.0, "magnetic_order": "none"}, "notes_on_the_results": {"notes": ["At their nearest, the two edges' k-points lie 0.29 Å⁻¹ apart.", "In so narrow a gap the coupling may have inverted the bands, which this calculation doesn't check.", "The remaining notes are on the crystal's structure and ground state.", "Learned potentials relaxed some other structures of this formula and put them higher, and DFT didn't calculate them, so one may still be lower.", "The ground state's bands, in r²SCAN+rVV10, touch or overlap only slightly, and that functional can close a real gap."], "on_the_method": {"known_error": "In our tests on 13 compounds of Ru, Rh or Os without moments, to which it gave under 2.3 eV, HSE06's gap was always wider than the measured one, by 0.35 eV on average."}}, "run_times": {"this_property": ["HSE06 single point with band energies, 5 runs (14 atoms, 30 k-points): from 50 s (bands at 17 k-points) to 60 s (bands at 9 k-points) on 32 vCPUs (AMD EPYC), summing to 4.6 min.", "HSE06 single point with band energies, 9 runs (14 atoms): from 43 s (8 k-points, bands at 7 k-points) to 85 s (18 k-points, bands at 15 k-points) on 16 vCPUs (AMD EPYC), summing to 10 min.", "HSE06 single point (14 atoms, 30 k-points): 3.4 min on 32 vCPUs (AMD EPYC).", "HSE06 single point, 2 runs (14 atoms): 2.0 min (8 k-points) and 3.5 min (18 k-points) on 16 vCPUs (AMD EPYC).", "HSE06+SOC single point with band energies, 4 runs (14 atoms, 18 k-points): from 7.3 min (bands at 3 k-points) to 15 min (bands at 14 k-points) on 16 vCPUs (AMD EPYC), summing to 50 min.", "Together these used 22 vCPU-hours."]}}